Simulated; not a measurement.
{"formula": "W2O2(PO4)(P2O7)", "space_group": "P2_1/c", "property": "magnetic ground state among collinear orders", "method": {"name": "r²SCAN+U (U = 3 eV on W)", "program": "dft", "known_error": "On oxides and halides with a U in our tests, it told rightly whether a magnet has a net moment or is an antiferromagnet in 158 of 184, missed measured ordered moments by 0.3 μB on average, and gave an order to 10 of 11 that really have none. Its competing phases and elements may have used any of our builds. Put on one zero, their energies agreed within 0.13 meV per atom in nine of ten, but about one magnetic run in fifty ended in another state."}, "notes": ["The moments are spins alone, and a site's is that within a sphere whose radius is about 0.4 of its atom's shortest bond. That holds only a third to three quarters of a 4d or 5d ion's spin.", "A label such as W1 counts that element's sites, in the structure's order.", "The values with spin–orbit coupling rest on a further run, with no atom moved and the spins started along c. All the others leave it out.", "The gap in r²SCAN+U may be too narrow, but a U on Mo or W can also open a gap in a crystal that is really a metal.", "The magnetic orders were compared without spin–orbit coupling, which is strong on W, and can change which is lowest.", "A U can give moments to a compound with one d electron that really has none, as it does the metal SrVO₃, and VO₂, whose ions really pair."], "caution": "Some of these results are doubtful; see the notes after them.", "values": {"magnetic_order": "antiferromagnetic", "kind_of_order_is_decided_in_this_method": true, "net_moment_μB_per_formula_unit": 0.0, "site_moments_μB": {"W1": [0.33, -0.33], "O7": [0.08, -0.08]}, "with_spin_orbit": {"sizes_of_spin_moments_μB": {"W": {"from": 0.0, "to": 0.32}}}, "without_it_on_the_same_k_points": {"sizes_of_spin_moments_μB": {"W": {"from": 0.0, "to": 0.33}}}, "list_of_orders": [{"order": "the ground state's order (spins opposed in all of the W1–W1 pairs at 4.57 Å, all at 6.51 Å and none at 9.82 Å)", "energy_meV_per_magnetic_atom": -7.6}, {"order": "spins opposed in all of the W1–W1 pairs at 4.57 Å, none at 6.51 Å and none at 9.82 Å", "energy_meV_per_magnetic_atom": -7.6}, {"order": "spins opposed in all of the W1–W1 pairs at 4.57 Å, all at 6.51 Å and all at 9.82 Å", "energy_meV_per_magnetic_atom": -7.6}, {"order": "spins opposed in all of the W1–W1 pairs at 4.57 Å, none at 6.51 Å and all at 9.82 Å", "energy_meV_per_magnetic_atom": -7.6}, {"order": "parallel spins", "energy_meV_per_magnetic_atom": 0}]}, "structure": {"cell": {"a": 9.817, "b": 18.874, "c": 6.346, "beta": 107.18}, "sites": [["W", "4e", 0.0652, 0.1629, 0.3912], ["W", "4e", 0.3861, 0.6273, 0.8165], ["P", "4e", 0.0391, 0.6737, 0.6555], ["P", "4e", 0.2995, 0.5901, 0.2697], ["P", "4e", 0.3081, 0.0346, 0.5132], ["O", "4e", 0.0401, 0.1476, 0.6881], ["O", "4e", 0.0459, 0.1494, 0.0725], ["O", "4e", 0.0734, 0.7475, 0.1736], ["O", "4e", 0.1453, 0.6067, 0.2113], ["O", "4e", 0.1606, 0.0652, 0.4339], ["O", "4e", 0.185, 0.6332, 0.7166], ["O", "4e", 0.2121, 0.2138, 0.4622], ["O", "4e", 0.3224, 0.5076, 0.2387], ["O", "4e", 0.3446, 0.5152, 0.8534], ["O", "4e", 0.3778, 0.6279, 0.1232], ["O", "4e", 0.3819, 0.6038, 0.5124], ["O", "4e", 0.4178, 0.0948, 0.587], ["O", "4e", 0.4233, 0.7141, 0.8144]], "relaxed_in": "r²SCAN+U (U = 3 eV on W)", "starting_structure": "a calculated one from the Materials Project"}, "ground_state": {"method": "r²SCAN+U", "program": "dft", "energy_above_hull_meV_per_atom": 4}, "notes_on_the_results": {"notes": ["By their coarse meshes of k-points, the list's energies can be several meV off.", "Spins are opposed in all of the W1–W1 pairs at 4.57 Å and in none at 6.35 Å. The spins form alternating (010) layers, 3.3 to 6.1 Å apart.", "This is the lowest state found from 14 collinear starts. The list's distances and energies, per magnetic atom, are from rougher runs with fewer k-points, on the structure relaxed from parallel spins. With the full k-points, and relaxed only where that promised a gain, this state lies 7.6 meV per magnetic atom below parallel spins. Relaxing this order promised next to no gain, so its structure is the one to which the parallel start relaxed. The list leaves out further states, from −4.6 up. The atoms that count as magnetic here are half of the W.", "The electrons with a U may settle in several states, and this is the lowest that a search found in this cell."]}}